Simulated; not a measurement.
{"formula": "Be4B", "space_group": "P4/nmm", "property": "the elastic constants, and the bulk, shear and Young's moduli, in a hybrid", "method": {"name": "small strains in a hybrid, starting from the crystal as relaxed in r²SCANh", "program": "dft", "run_in": "r²SCANh", "as_run": ["The DFT code strained the relaxed crystal in r²SCANh. Its stresses are corrected for a coarse k-mesh by runs of r²SCAN. r²SCAN has next to no gap there, so a second coarse mesh checks that correction. With unscreened exchange a metal's shear constants may be further off."], "in_general": "The crystal is strained slightly along each independent direction, in the hybrid that relaxed it and its own magnetic order. Each cell's atoms are relaxed on a coarse k-mesh, and r²SCAN's change of stress on a fine one corrects for that, except in a magnetic or correlated insulator, or where a strain nearly closes r²SCAN's gap. The moduli are Hill's means at 0 K. The DFT code relaxes the crystal and each strained cell's atoms, and gives the stresses. Our own scripts combine them and fit the constants.", "caveats": ["Those differ slightly, which adds to the error of any difference between the runs, and can by itself fail a check."]}, "caution": "Some of these results are doubtful; see the notes after them.", "structure": {"origin_choice": 2, "cell": {"a": 3.342, "c": 7.02}, "sites": [["Be", "2a", 0.75, 0.25, 0], ["Be", "2c", 0.25, 0.25, 0.4794], ["Be", "4f", 0.75, 0.25, 0.3039], ["B", "2c", 0.25, 0.25, 0.1689]], "relaxed_in": "r²SCANh", "starting_structure": "a measured one from the Crystallography Open Database"}, "values": {"bulk_modulus_in_GPa": 141, "shear_modulus_in_GPa": 161, "Young's_modulus_in_GPa": 350}, "notes_on_the_results": {"notes": ["The DFT code strained the relaxed crystal in r²SCANh. Its stresses are corrected for a coarse k-mesh by runs of r²SCAN. r²SCAN has next to no gap there, so a second coarse mesh checks that correction. With unscreened exchange a metal's shear constants may be further off.", "Elastic constants in GPa (atoms relaxed under strains of about 2%, x along a and y in the plane of a and b): C₁₁ = 388, C₁₂ = −15.0, C₁₃ = 50.8, C₃₃ = 318, C₄₄ = 183, C₆₆ = 119.", "A polycrystal, by Hill's mean: bulk modulus 141 GPa, shear modulus 161 GPa, Young's modulus 350 GPa, Poisson's ratio 0.09.", "With 216 k-points on the coarse mesh in place of 144, the bulk and shear moduli are 141 and 165 GPa, and single strains' stiffnesses move by up to 6%.", "Held at r²SCANh's lattice and not its own, and with its atoms relaxed, r²SCAN gives a bulk modulus of 141 GPa and a shear modulus of 160 GPa."], "on_the_method": {"caveats": ["With 216 k-points on the coarse mesh in place of 144, the bulk and shear moduli are 141 and 165 GPa, and single strains' stiffnesses move by up to 6%."]}}, "run_times": {"this_calculation": ["r²SCAN relaxation in a fixed cell for the elastic constants, 5 runs (10 atoms, 2,312 k-points): from 6 s (4 steps) to 20 s (5 steps) on 16 vCPUs (AMD EPYC), summing to 66 s.", "r²SCANh relaxation in a fixed cell for the elastic constants, 4 runs (10 atoms, 144 k-points): from 47 s (4 steps) to 80 s (5 steps) on 16 vCPUs (AMD EPYC), summing to 4.1 min.", "r²SCAN single point for the elastic constants, 8 runs (10 atoms): from 6 s (144 k-points) to 10 s (216 k-points) on 4 vCPUs (Intel Xeon), summing to 72 s.", "r²SCAN single point for the elastic constants, 4 runs (10 atoms, 2,312 k-points): 3 to 10 s each on 16 vCPUs, summing to 21 s.", "r²SCANh single point for the elastic constants, 4 runs (10 atoms, 216 k-points): 13 to 21 s each on 16 vCPUs (AMD EPYC), summing to 71 s.", "Together these used 1.9 vCPU-hours."]}}